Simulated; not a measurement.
{"material": "amorphous SiO₂/largely crystalline HfO₂ with an oxide layer of 75% B and 25% Ce", "family": "dipole layers between amorphous silica and largely crystalline hafnia", "design": {"dopant": "B", "codopant": "Ce", "share": 25}, "added_cations_1e14_per_cm2": {"B": 5.44, "Ce": 1.81}, "method": "Learned potentials made this structure. NEP89 quenched the two films, and PET-MAD relaxed them, and then, with every mass set to 25 u, melted the middle of the stack at 5000 K, held it at 3200 K for 4.5 ps, cooled it to 1400 K in 9 ps and then to 100 K, and relaxed it. r²SCAN at 500 eV (PAW, Γ point, dipole correction) then relaxed it for up to 12 steps, towards 0.12 eV/Å. Atoms tagged 0 stayed where the potentials put them, and those tagged 2 moved as one body. The undoped stacks' and crystalline oxides' values were calculated beforehand in the DFT code, with the same PAW files. A threshold shift is the vacuum step of a blank, which is the same stack with a layer of HfO₂, less this stack's.", "check_against_measurements": "This method missed its check: for six elements, differences between mean shifts were 0.32 V off, where 0.25 was allowed and predicting no change gives 0.44. That supports a large change's direction, and not its size. The other quantities are unchecked. No measured shift was compared for B. No measured shift was compared for Ce.", "limits": "There is no silicon channel, gate metal or fixed charge, and the layer was put at the interface by hand. The potentials have no explicit long-range electrostatics. PET-MAD's energies favour large dipoles more than r²SCAN's do, so it probably exaggerates differences between layers. The slab's free faces can set its gap. The melt's height is fixed by an assumed volume for each oxide, which the added thickness mostly repeats.", "note": "This is one small glass. Its step scatters from glass to glass by 0.6 to 1.2 V, depending on the layer, so only the mean of many is a prediction. A state's shares are as the DFT code divides it among the atoms, and another division would give other shares.", "zero_of_the_shifts": "The blank only adds HfO₂ to HfO₂, which should shift nothing, yet its vacuum step lies 0.26 ± 0.05 V from that of the stack with no layer, for an unknown cause. So the zero of these shifts is unsure by about that much, and those from the blank were mostly more negative than the measured ones.", "threshold_shift_of_all_cells_V": {"mean": -0.508, "standard_error": 0.073, "cells": 122, "mean_from_the_stack_with_no_layer": -0.241}, "r2SCAN": {"vacuum_step_hafnia_less_silica_eV": -1.791, "slab_gap_eV": 1.992, "highest_filled_state_shares": {"O": 0.94, "Si": 0.01, "Hf": 0.02, "B": 0.02, "Ce": 0.01}, "lowest_empty_state_shares": {"O": 0.03, "Si": 0.0, "Hf": 0.0, "B": 0.0, "Ce": 0.97}, "threshold_shift_V": 0.823, "largest_force_left_eV_per_angstrom": 0.05, "dopants": {"B": {"effective_coordination_number": 2.88, "oxygen_bond_angstrom": 1.369, "share_of_its_oxygens_on_Si": 0.19, "share_of_its_oxygens_on_Hf": 0.69}, "Ce": {"effective_coordination_number": 3.9, "oxygen_bond_angstrom": 2.158, "share_of_its_oxygens_on_Si": 0.57, "share_of_its_oxygens_on_Hf": 0.29}}, "Si_O_Si_bridges": 43, "oxygens_on_one_Si": 10, "O_O_bonds": 0}, "structure_from_the_learned_potentials": {"cell_angstrom": [10.5, 10.5, 29.0], "elements": "O O O Si O O Si O O Si Si Si O O Si Si O Si O Si O Si Si Si O O Si O Si O O O Si Si O O Si O O Si O O Si O O O O O O O O O O Si O Si Si O O Si O O O O O O O O Si O O O O Hf Hf O O O O O O O O Hf Hf O O Hf O O O Hf O O O O Hf Hf O O O O Hf O Hf O O O Hf O Hf Hf O O O O O Hf Hf Hf O O O Hf Hf O O Hf O Hf O O O Hf O Hf O O O O Hf O Hf O O O O O B O B B O O Ce O O O O B B O O B Ce", "tags": "011011110011110001000010000011011101011110111101000011001110011110001010212112212221211212111111112222111222212212111221122122111222221121122211111111111111111111111", "positions_angstrom": [[9.99, 1.163, 5.394], [6.944, 1.331, 10.887], [7.24, 9.605, 16.568], [6.334, 0.602, 7.183], [10.249, 8.573, 9.352], [0.037, 4.046, 12.597], [9.597, 3.085, 13.514], [0.763, 9.954, 11.233], [8.33, 4.993, 7.886], [7.31, 4.896, 9.15], [0.252, 2.026, 9.339], [4.486, 8.805, 9.883], [8.352, 9.585, 10.758], [10.358, 3.396, 10.101], [10.016, 8.405, 7.774], [2.273, 7.023, 7.004], [2.165, 5.665, 6.105], [7.859, 6.19, 11.545], [5.89, 4.426, 8.47], [10.462, 2.546, 6.183], [2.137, 4.033, 8.175], [7.879, 7.685, 5.96], [4.372, 4.374, 11.756], [8.198, 4.75, 6.269], [9.816, 9.944, 7.273], [5.176, 10.099, 6.631], [4.969, 8.501, 6.853], [7.59, 0.715, 6.165], [7.221, 2.822, 11.407], [7.118, 6.17, 10.069], [8.616, 7.689, 7.398], [3.379, 0.784, 15.235], [0.021, 4.673, 11.096], [9.911, 9.851, 10.317], [2.608, 6.528, 8.528], [7.769, 3.706, 10.169], [9.007, 10.452, 5.948], [3.322, 3.547, 12.631], [3.824, 4.735, 10.263], [7.053, 10.403, 10.178], [3.064, 0.688, 12.035], [3.49, 7.952, 6.409], [5.308, 7.302, 12.18], [9.43, 5.917, 11.116], [9.706, 0.853, 9.732], [10.232, 8.708, 16.84], [8.546, 9.016, 5.196], [8.283, 2.62, 12.639], [6.987, 0.029, 8.548], [0.841, 7.789, 7.053], [8.214, 6.169, 5.426], [1.482, 3.083, 5.822], [4.37, 7.546, 10.895], [3.69, 0.411, 16.78], [6.249, 7.796, 6.115], [5.566, 3.624, 7.071], [2.504, 5.137, 9.383], [7.598, 5.125, 12.72], [1.712, 1.442, 9.795], [2.477, 4.132, 6.59], [10.492, 2.224, 7.765], [9.138, 3.904, 14.864], [5.679, 9.662, 10.571], [3.107, 9.664, 9.862], [4.909, 5.737, 12.579], [5.664, 2.043, 7.383], [4.088, 3.887, 6.442], [4.992, 8.235, 8.442], [2.183, 0.195, 10.779], [6.736, 4.058, 6.022], [1.374, 5.346, 10.525], [9.41, 3.754, 5.839], [3.52, 0.386, 21.79], [8.73, 0.308, 19.7], [2.107, 5.642, 22.275], [0.169, 5.141, 16.385], [7.578, 7.479, 18.014], [8.728, 2.144, 23.754], [8.73, 9.14, 23.756], [4.615, 5.54, 19.921], [0.992, 0.393, 21.989], [6.243, 3.894, 21.99], [0.67, 9.143, 23.801], [6.327, 2.239, 17.687], [10.024, 0.392, 23.382], [0.002, 3.52, 18.752], [5.69, 3.351, 11.74], [2.108, 9.142, 22.275], [4.938, 8.371, 13.348], [8.729, 5.644, 23.757], [9.958, 8.939, 19.637], [8.808, 4.018, 19.605], [7.066, 0.605, 18.57], [2.47, 3.891, 18.041], [2.172, 2.232, 20.108], [2.304, 0.201, 17.681], [3.348, 7.209, 19.688], [6.003, 9.246, 18.367], [8.771, 7.387, 21.797], [3.478, 9.14, 23.748], [8.772, 0.388, 21.798], [0.669, 2.143, 23.802], [1.076, 9.231, 18.46], [5.036, 7.495, 18.593], [1.07, 5.347, 18.178], [6.244, 0.395, 21.989], [3.518, 3.89, 21.791], [0.99, 3.892, 21.987], [4.771, 7.392, 23.376], [9.921, 5.913, 19.243], [7.36, 9.144, 22.282], [2.106, 2.144, 22.274], [7.455, 9.121, 20.139], [5.917, 2.143, 23.803], [7.483, 5.659, 20.115], [4.626, 9.62, 16.969], [6.798, 1.361, 15.932], [4.771, 0.392, 23.375], [10.024, 3.892, 23.381], [1.332, 2.105, 18.186], [4.778, 1.889, 20.289], [0.993, 7.392, 21.988], [6.244, 7.394, 21.991], [3.711, 3.646, 19.716], [4.771, 3.892, 23.376], [5.918, 5.642, 23.804], [2.14, 5.566, 20.111], [6.068, 5.622, 18.458], [10.426, 0.669, 18.688], [7.358, 2.144, 22.281], [3.476, 2.141, 23.745], [3.478, 5.644, 23.746], [0.671, 5.641, 23.801], [10.023, 7.392, 23.381], [6.1, 10.07, 14.516], [8.703, 7.407, 19.707], [3.52, 7.388, 21.79], [8.119, 2.194, 20.187], [1.913, 7.292, 18.127], [8.768, 3.891, 21.798], [7.359, 5.643, 22.283], [5.918, 9.145, 23.803], [8.276, 7.903, 16.031], [0.846, 2.182, 16.223], [7.642, 3.916, 18.005], [5.381, 3.265, 14.551], [9.362, 8.931, 14.712], [6.946, 7.46, 12.073], [5.907, 8.711, 14.26], [5.247, 3.785, 18.424], [6.735, 0.042, 15.672], [9.55, 4.98, 15.66], [4.743, 10.007, 19.824], [2.21, 8.942, 20.123], [6.5, 5.03, 14.643], [0.545, 10.49, 15.469], [6.653, 7.718, 14.826], [5.799, 5.592, 16.466], [8.576, 5.958, 15.666], [0.43, 1.357, 15.249], [10.261, 9.41, 15.602], [10.388, 1.776, 14.042], [4.413, 1.666, 17.491], [4.414, 0.614, 20.503], [4.19, 1.771, 13.542]]}, "structure_after_r2SCAN": {"cell_angstrom": [10.5, 10.5, 29.0], "elements": "O O O Si O O Si O O Si Si Si O O Si Si O Si O Si O Si Si Si O O Si O Si O O O Si Si O O Si O O Si O O Si O O O O O O O O O O Si O Si Si O O Si O O O O O O O O Si O O O O Hf Hf O O O O O O O O Hf Hf O O Hf O O O Hf O O O O Hf Hf O O O O Hf O Hf O O O Hf O Hf Hf O O O O O Hf Hf Hf O O O Hf Hf O O Hf O Hf O O O Hf O Hf O O O O Hf O Hf O O O O O B O B B O O Ce O O O O B B O O B Ce", "tags": "011011110011110001000010000011011101011110111101000011001110011110001010212112212221211212111111112222111222212212111221122122111222221121122211111111111111111111111", "positions_angstrom": [[9.99, 1.163, 5.394], [6.856, 1.324, 10.863], [6.877, 9.557, 16.527], [6.334, 0.602, 7.183], [10.209, 8.578, 9.355], [-0.078, 4.096, 12.578], [9.456, 3.135, 13.459], [0.715, 9.957, 11.218], [8.33, 4.993, 7.886], [7.31, 4.896, 9.15], [0.204, 2.037, 9.342], [4.426, 8.806, 9.85], [8.3, 9.59, 10.761], [10.307, 3.412, 10.093], [10.016, 8.405, 7.774], [2.273, 7.023, 7.004], [2.165, 5.665, 6.105], [7.772, 6.221, 11.538], [5.89, 4.426, 8.47], [10.462, 2.546, 6.183], [2.137, 4.033, 8.175], [7.879, 7.685, 5.96], [4.279, 4.337, 11.724], [8.198, 4.75, 6.269], [9.816, 9.944, 7.273], [5.176, 10.099, 6.631], [4.969, 8.501, 6.853], [7.59, 0.715, 6.165], [7.121, 2.814, 11.372], [7.075, 6.18, 10.045], [8.616, 7.689, 7.398], [3.024, 0.755, 15.168], [-0.058, 4.712, 11.07], [9.856, 9.856, 10.311], [2.608, 6.528, 8.528], [7.73, 3.705, 10.174], [9.007, 10.452, 5.948], [3.221, 3.51, 12.587], [3.766, 4.711, 10.238], [6.994, 10.39, 10.171], [3.022, 0.644, 11.984], [3.49, 7.952, 6.409], [5.171, 7.271, 12.113], [9.353, 5.957, 11.103], [9.656, 0.863, 9.731], [9.881, 8.704, 16.741], [8.546, 9.016, 5.196], [8.146, 2.643, 12.621], [6.987, 0.029, 8.548], [0.841, 7.789, 7.053], [8.214, 6.169, 5.426], [1.482, 3.083, 5.822], [4.264, 7.516, 10.815], [3.287, 0.369, 16.714], [6.249, 7.796, 6.115], [5.566, 3.624, 7.071], [2.456, 5.143, 9.372], [7.505, 5.172, 12.717], [1.664, 1.451, 9.792], [2.477, 4.132, 6.59], [10.492, 2.224, 7.765], [8.934, 3.921, 14.799], [5.611, 9.655, 10.559], [3.046, 9.664, 9.797], [4.788, 5.71, 12.539], [5.664, 2.043, 7.383], [4.088, 3.887, 6.442], [4.992, 8.235, 8.442], [2.126, 0.177, 10.733], [6.736, 4.058, 6.022], [1.308, 5.369, 10.5], [9.41, 3.754, 5.839], [3.061, 0.317, 21.729], [8.285, 0.247, 19.64], [1.648, 5.574, 22.214], [-0.09, 5.155, 16.324], [7.142, 7.446, 17.963], [8.269, 2.075, 23.693], [8.271, 9.071, 23.694], [4.147, 5.486, 19.843], [0.533, 0.324, 21.928], [5.784, 3.825, 21.929], [0.211, 9.075, 23.74], [5.926, 2.191, 17.623], [9.565, 0.323, 23.32], [-0.419, 3.475, 18.702], [5.608, 3.351, 11.726], [1.649, 9.074, 22.214], [4.695, 8.33, 13.25], [8.27, 5.575, 23.696], [9.502, 8.872, 19.525], [8.364, 3.961, 19.521], [6.628, 0.544, 18.511], [2.063, 3.826, 18.021], [1.745, 2.154, 20.06], [1.899, 0.14, 17.61], [2.913, 7.168, 19.634], [5.583, 9.184, 18.298], [8.312, 7.318, 21.736], [3.019, 9.071, 23.687], [8.313, 0.319, 21.737], [0.211, 2.075, 23.741], [0.655, 9.184, 18.399], [4.593, 7.444, 18.533], [0.666, 5.298, 18.168], [5.785, 0.326, 21.928], [3.06, 3.821, 21.73], [0.532, 3.824, 21.926], [4.312, 7.324, 23.315], [9.464, 5.86, 19.155], [6.901, 9.075, 22.221], [1.647, 2.075, 22.213], [7.008, 9.06, 20.09], [5.459, 2.074, 23.742], [7.03, 5.592, 20.043], [4.236, 9.582, 16.892], [6.429, 1.309, 15.878], [4.312, 0.323, 23.314], [9.565, 3.823, 23.32], [0.903, 2.047, 18.152], [4.334, 1.808, 20.238], [0.534, 7.323, 21.927], [5.786, 7.325, 21.93], [3.304, 3.568, 19.663], [4.312, 3.823, 23.314], [5.459, 5.573, 23.742], [1.681, 5.537, 20.075], [5.624, 5.591, 18.383], [10.004, 0.622, 18.665], [6.899, 2.075, 22.22], [3.018, 2.072, 23.684], [3.02, 5.575, 23.685], [0.212, 5.573, 23.74], [9.565, 7.323, 23.319], [5.803, 10.026, 14.449], [8.254, 7.345, 19.653], [3.062, 7.319, 21.729], [7.671, 2.137, 20.112], [1.498, 7.251, 18.086], [8.31, 3.822, 21.737], [6.9, 5.574, 22.222], [5.459, 9.076, 23.741], [7.943, 7.877, 15.999], [0.462, 2.108, 16.195], [7.26, 3.837, 17.898], [5.177, 3.262, 14.571], [8.981, 8.904, 14.627], [6.8, 7.47, 12.038], [5.627, 8.668, 14.186], [4.864, 3.73, 18.399], [6.395, -0.01, 15.625], [9.284, 4.985, 15.618], [4.294, 9.927, 19.76], [1.754, 8.899, 20.076], [6.273, 5.002, 14.59], [0.224, 10.439, 15.313], [6.359, 7.673, 14.764], [5.471, 5.58, 16.399], [8.274, 5.924, 15.698], [0.155, 1.314, 15.155], [9.908, 9.388, 15.485], [10.248, 1.807, 13.932], [4.013, 1.62, 17.433], [3.956, 0.534, 20.44], [4.014, 1.732, 13.55]]}, "run_times": ["melt and quench of 2 cells with the learned potential PET-MAD, 64 runs (165 atoms): 2,127 to 4,550 s each on 4 vCPUs (AMD EPYC, Intel Xeon).", "r²SCAN relaxation, 126 runs (165 atoms): 375 to 9,217 s each on 16 vCPUs (AMD EPYC, Intel Xeon).", "HSE06 single point, 3 runs (165 atoms): 893 to 955 s each on 16 vCPUs (Intel Xeon).", "r²SCAN relaxation, with no result as it passed its time limit: 21,604 s on 16 vCPUs (Intel Xeon)."]}